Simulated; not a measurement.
{"formula": "Ca(NH3BH3)2(BH4)2", "space_group": "Aea2", "property": "orbital make-up of the electronic states", "method": {"name": "r²SCAN+rVV10, with Löwdin's projections of the states", "program": "our DFT code", "known_error": "In our tests on 61 crystals, our DFT code and VASP agreed within 0.05 eV on a centre and 1 point on a share nine times in ten, but another choice of orbitals often changes a share by 10 to 60% of itself, and typically moves a centre by 0.1 eV, or by 0.3 for an early metal's d and 0.7 for a metal's p."}, "notes": ["Our DFT code projects the states on free atoms' orbitals, made orthogonal by Löwdin's method, and our own script averages over energy, so counts and shares are approximate.", "A shell's centre is the mean energy of the middle 80% of its filled states, over all its element's atoms, and its marks are the means around their 10% and 90% points. Its count includes its share of the bonds, so a formally empty shell has one too.", "What a shell has below the lowest energy that is counted, as in the 2s bands of N, O and F, is left out, so its count can be short.", "Energies are from the valence-band top, and states are counted down to −12 eV. A shell may have gaps between its marks, so its centre is a mean and needn't be a level. Weight in a distant band can pull a mark far out, and the centre too.", "The shares of the highest filled and the lowest empty state are means over any states that are degenerate with them. Those within 0.3 eV can differ, since a flatter band nearby can outweigh that state.", "The rest of the states lies in shells that aren't named, such as most elements' outer s, or in no orbital, as between the atoms. Most metals' empty p shells aren't projected on, so their neighbours' counts and shares take in part of that weight.", "The empty d shell of Ca is projected on for the shares, and not for the counts.", "The d shell of Ca is wide enough to take in part of the neighbours' states, so its weight in the filled states can be too high.", "The remaining notes are on the crystal's structure and ground state.", "The gap in r²SCAN+rVV10 is typically 20 to 30% too narrow, by our tests."], "values": {"filled_shells": {"B 2p": {"electrons_per_atom": 2.6, "centre_eV": -1.21, "lower_mark_eV": -3.1, "upper_mark_eV": -0.2}, "N 2p": {"electrons_per_atom": 4.2, "centre_eV": -5.82, "lower_mark_eV": -7.0, "upper_mark_eV": -2.6}, "H 1s": {"electrons_per_atom": 0.9, "centre_eV": -2.91, "lower_mark_eV": -6.9, "upper_mark_eV": -0.3}}, "shares_within_0.3_eV_of_the_valence_band_top_percent": {"H 1s": 49, "B 2p": 47, "N 2p": 2, "Ca 3d": 1, "the rest": 1}, "shares_within_0.3_eV_of_the_conduction_band_bottom_percent": {"Ca 3d": 62, "B 2p": 19, "H 1s": 9, "N 2p": 1, "the rest": 10}, "shares_of_the_highest_filled_state_percent": {"B 2p": 48, "H 1s": 48, "N 2p": 3, "the rest": 1}, "shares_of_the_lowest_empty_state_percent": {"Ca 3d": 63, "B 2p": 22, "H 1s": 7, "the rest": 7}}, "structure": {"cell": {"a": 8.055, "b": 12.966, "c": 8.037}, "sites": [["Ca", "4a", 0, 0, 0.004], ["B", "8b", 0.062, 0.2144, 0.0766], ["B", "8b", 0.2266, 0.492, 0.2319], ["N", "8b", 0.0008, 0.1822, 0.4925], ["H", "8b", 0.0685, 0.1952, 0.3868], ["H", "8b", 0.0599, 0.3334, 0.6244], ["H", "8b", 0.0727, 0.1394, 0.5712], ["H", "8b", 0.0958, 0.364, 0.9582], ["H", "8b", 0.1308, 0.0108, 0.2729], ["H", "8b", 0.1392, 0.1658, 0.9726], ["H", "8b", 0.1535, 0.2357, 0.1912], ["H", "8b", 0.1414, 0.0662, 0.7684], ["H", "8b", 0.1792, 0.4136, 0.3029], ["H", "8b", 0.2147, 0.4789, 0.0819]], "relaxed_in": "r²SCAN+rVV10", "starting_structure": "a calculated one from the Open Quantum Materials Database"}, "ground_state": {"method": "r²SCAN+rVV10", "program": "our DFT code", "energy_above_hull_meV_per_atom": 21, "magnetic_order": "none"}, "run_times": {"this_property": ["Our DFT code, r²SCAN+rVV10 single point with density of states, 2 runs (54 atoms, 48 k-points, 448-point k-mesh for the density of states): 94 to 97 s each on 16 vCPUs (Intel Xeon).", "Of these, the runs added for the analysis of the shells (methods run: r²SCAN+rVV10) used 25 vCPU-minutes.", "Of these, the runs added for the analysis of the band edges (methods run: r²SCAN+rVV10) used 26 vCPU-minutes.", "A calculation may also rest on runs that weren't added for it."]}}